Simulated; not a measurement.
{"series": "Pt on La's site in different crystals", "what_changes": "the host, in order of its band gap", "about": "These values are gathered from the members' own records, and the series may have further members that aren't given here. A pair of members is compared in the methods that have both. The methods disagree on it if two put it in opposite orders, each by more than any stated margin, and it's otherwise too close to tell if one is within that margin. Signs are counted likewise. A percentage is null where the mean size is within the margin. Agreement between methods doesn't show that they're right.", "quantities": [{"quantity": "the donor level, at which it stops being positive, in eV below the conduction-band bottom", "methods_and_checks": ["Each member is one guest atom in a supercell at one k-point, corrected for the cell's size, and usually by a larger cell in r²SCAN, which in narrow gaps has four. With VASP its structures were searched for in PBEsol and relaxed in r²SCAN, with rVV10 where that is named. The hybrids HSE06 and DD-RSH-CAM, in our DFT code, start mainly from those and from each other's, and r²SCAN's levels are set against HSE06's band edges, so the three aren't independent. Spin–orbit coupling is left out. Where an element has several sites, members may be on different ones. A value that isn't settled is left out, and the members' own records have further doubts. On 104 measured levels r²SCAN was 14% of the gap off on average, which passed our mark. It missed on 3d metals on a site and in Ge. On 105 measured levels HSE06 was 13% of the gap off on average, which passed our mark. It missed on 3d metals on a site, on interstitials and in Ge. On 98 measured levels DD-RSH-CAM was 16% of the gap off on average, which passed our mark. It missed on 3d metals on a site, on interstitials, in Ge, on single acceptors, on interstitial hydrogen and on 3d metals. The tests of the method as it's run here weren't blind: the calculation, and our rules for which values count, were refined after results on those cases had been seen, though nothing was fitted to them. In earlier blind tests against measurement, all three passed our mark on hydrogen and missed it on single donors, and r²SCAN passed it on 3d metals and missed it on single acceptors. A level in the gap is never negative, so the tally of signs says nothing here."], "members": [{"member": "La2O3 (Ia-3)", "r²SCAN": 3.08, "HSE06": 3.25, "DD-RSH-CAM": 3.88}, {"member": "La2O3 (P-3m1)", "note": "It is (+1/−1) in each method.", "r²SCAN": 3.47, "HSE06": 3.51, "DD-RSH-CAM": 3.93}, {"member": "LaAlO3 (R-3c)", "r²SCAN": 3.85, "HSE06": 4.06, "DD-RSH-CAM": 4.38}], "agreement": {"margin": 0.05, "all methods": {"on_each_member's_sign": {"agree": 3, "disagree": 0}, "on_each_pair's_order": {"agree": 2, "disagree": 0, "too_close_to_tell": 1}}, "HSE06 against r²SCAN": {"on_each_member's_sign": {"agree": 3, "disagree": 0}, "on_each_pair's_order": {"agree": 3, "disagree": 0}, "mean_difference": 0.14, "mean_absolute_difference_as_percent_of_the_mean_size": 4.0, "mean_absolute_difference_in_changes_between_members_as_percent_of_their_mean_size": 22.1}, "DD-RSH-CAM against r²SCAN": {"on_each_member's_sign": {"agree": 3, "disagree": 0}, "on_each_pair's_order": {"agree": 2, "disagree": 0, "too_close_to_tell": 1}, "mean_difference": 0.597, "mean_absolute_difference_as_percent_of_the_mean_size": 17.2, "mean_absolute_difference_in_changes_between_members_as_percent_of_their_mean_size": 44.2}}}, {"quantity": "the acceptor level, at which it turns negative, in eV above the valence-band top", "methods_and_checks": ["Each member is one guest atom in a supercell at one k-point, corrected for the cell's size, and usually by a larger cell in r²SCAN, which in narrow gaps has four. With VASP its structures were searched for in PBEsol and relaxed in r²SCAN, with rVV10 where that is named. The hybrids HSE06 and DD-RSH-CAM, in our DFT code, start mainly from those and from each other's, and r²SCAN's levels are set against HSE06's band edges, so the three aren't independent. Spin–orbit coupling is left out. Where an element has several sites, members may be on different ones. A value that isn't settled is left out, and the members' own records have further doubts. On 104 measured levels r²SCAN was 14% of the gap off on average, which passed our mark. It missed on 3d metals on a site and in Ge. On 105 measured levels HSE06 was 13% of the gap off on average, which passed our mark. It missed on 3d metals on a site, on interstitials and in Ge. On 98 measured levels DD-RSH-CAM was 16% of the gap off on average, which passed our mark. It missed on 3d metals on a site, on interstitials, in Ge, on single acceptors, on interstitial hydrogen and on 3d metals. The tests of the method as it's run here weren't blind: the calculation, and our rules for which values count, were refined after results on those cases had been seen, though nothing was fitted to them. In earlier blind tests against measurement, all three passed our mark on hydrogen and missed it on single donors, and r²SCAN passed it on 3d metals and missed it on single acceptors. A level in the gap is never negative, so the tally of signs says nothing here."], "members": [{"member": "La2O3 (Ia-3)", "r²SCAN": 2.08, "HSE06": 1.89, "DD-RSH-CAM": 2.62}, {"member": "La2O3 (P-3m1)", "note": "It is (+1/−1) in each method.", "r²SCAN": 1.82, "HSE06": 1.72, "DD-RSH-CAM": 2.3}, {"member": "LaAlO3 (R-3c)", "r²SCAN": 2.62, "HSE06": 2.51, "DD-RSH-CAM": 3.21}], "agreement": {"margin": 0.05, "all methods": {"on_each_member's_sign": {"agree": 3, "disagree": 0}, "on_each_pair's_order": {"agree": 3, "disagree": 0}}, "HSE06 against r²SCAN": {"on_each_member's_sign": {"agree": 3, "disagree": 0}, "on_each_pair's_order": {"agree": 3, "disagree": 0}, "mean_difference": -0.133, "mean_absolute_difference_as_percent_of_the_mean_size": 6.1, "mean_absolute_difference_in_changes_between_members_as_percent_of_their_mean_size": 11.3}, "DD-RSH-CAM against r²SCAN": {"on_each_member's_sign": {"agree": 3, "disagree": 0}, "on_each_pair's_order": {"agree": 3, "disagree": 0}, "mean_difference": 0.537, "mean_absolute_difference_as_percent_of_the_mean_size": 24.7, "mean_absolute_difference_in_changes_between_members_as_percent_of_their_mean_size": 13.8}}}, {"quantity": "formation energy from the elements at 0 K, with the Fermi level in mid-gap, in eV", "methods_and_checks": ["The guest comes from its element at 0 K, and any atom that it replaces returns to its own, so no compound limits their chemical potentials. The Fermi level is in the middle of HSE06's gap, and each method has its own lowest charge there. The elements have r²SCAN's structures and magnetic orders in each method, but for weak moments and moves worth under 0.05 eV, and any change that r²SCAN found in a larger supercell is added in each. Unless it's noted otherwise, the r²SCAN and rev-vdW-DF2 values are VASP's, shifted by our DFT code's difference from it on single points in r²SCAN. The HSE06 value comes from the same code and supercells as its levels, with no dispersion forces. The rev-vdW-DF2 value comes from single points in VASP on r²SCAN's structures and spins, at each charge within 0.5 eV of the lowest in r²SCAN. HSE06's and rev-vdW-DF2's formation energies haven't been checked against measurements."], "members": [{"member": "La2O3 (Ia-3)", "note": "HSE06's value rests on elemental La and Pt, and a hybrid is poorly suited to a metal with partly filled d bands.", "r²SCAN": 9.12, "HSE06": 8.77, "rev-vdW-DF2": 8.84}, {"member": "La2O3 (P-3m1)", "note": "HSE06's value rests on elemental La and Pt, and a hybrid is poorly suited to a metal with partly filled d bands.", "r²SCAN": 8.0, "HSE06": 7.66, "rev-vdW-DF2": 7.74}, {"member": "LaAlO3 (R-3c)", "note": "HSE06's value rests on elemental La and Pt, and a hybrid is poorly suited to a metal with partly filled d bands.", "r²SCAN": 11.16, "HSE06": 10.61, "rev-vdW-DF2": 10.77}], "agreement": {"margin": 0.1, "all methods": {"on_each_member's_sign": {"agree": 3, "disagree": 0}, "on_each_pair's_order": {"agree": 3, "disagree": 0}}, "HSE06 against r²SCAN": {"on_each_member's_sign": {"agree": 3, "disagree": 0}, "on_each_pair's_order": {"agree": 3, "disagree": 0}, "mean_difference": -0.413, "mean_absolute_difference_as_percent_of_the_mean_size": 4.4, "mean_absolute_difference_in_changes_between_members_as_percent_of_their_mean_size": 6.6}, "rev-vdW-DF2 against r²SCAN": {"on_each_member's_sign": {"agree": 3, "disagree": 0}, "on_each_pair's_order": {"agree": 3, "disagree": 0}, "mean_difference": -0.31, "mean_absolute_difference_as_percent_of_the_mean_size": 3.3, "mean_absolute_difference_in_changes_between_members_as_percent_of_their_mean_size": 4.1}}}]}